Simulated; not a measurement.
{"formula": "TaNb5C4", "space_group": "C2/m", "property": "Bader charges", "method": {"name": "r²SCAN, with Bader's analysis of the density", "program": "our DFT code", "known_error": "In our tests on over 100 crystals, our DFT code's and VASP's mean charges of an element differed by 0.01 e in the median, and by about 0.3 e at most, in perchlorates, where our DFT code's match a calculation with all the electrons."}, "notes": ["Sites are numbered by element in the order of the structure's list, and are given only where an element's atoms differ by 0.05 e or more.", "A Bader charge is not an oxidation state: in a salt it's usually smaller, and in an alloy it also counts how the atoms share the space.", "Our own script averages the atoms' charges, and gives any maximum of the density on a bond between two like atoms of a non-metal or metalloid to those atoms.", "Electrons between the atoms, as in an electride, count as an atom's unless the density has a maximum there.", "The values leave out spin–orbit coupling."], "structure": {"cell": {"a": 13.698, "b": 3.128, "c": 6.27, "beta": 103.81}, "sites": [["Ta", "2a", 0, 0, 0], ["Nb", "2c", 0, 0, 0.5], ["Nb", "4i", 0.3333, 0, 0.6725], ["Nb", "4i", 0.3338, 0, 0.155], ["C", "4i", 0.1662, 0, 0.0859], ["C", "4i", 0.4969, 0, 0.7483]], "relaxed_in": "r²SCAN", "starting_structure": "a calculated one from the Alexandria database"}, "values": {"mean_charges_e": {"Ta": 1.98, "Nb": 1.14, "C": -1.92}, "charges_of_unlike_sites_e": {"Nb1": 1.14, "Nb2": 1.01, "Nb3": 1.26}, "mean_basin_volumes_Å3": {"Ta": 10.6, "Nb": 14.9, "C": 11.3}}, "ground_state": {"method": "r²SCAN", "program": "our DFT code", "energy_above_hull_meV_per_atom": 54, "magnetic_order": "none"}, "run_times": {"this_property": ["Our DFT code, r²SCAN single point with Bader charges (10 atoms, 756 k-points): 13 s on 16 vCPUs (AMD EPYC)."]}}